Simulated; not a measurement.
{"formula": "TiO2", "space_group": "I4_1/amd", "property": "the optical frequencies, with the atoms that move in each", "method": {"name": "lattice dynamics at Γ, starting from the crystal as relaxed in MS2", "program": "VASP 6.6.1", "run_in": "MS2", "as_run": ["VASP calculated the vibrations at Γ from displacements in MS2, for the relaxed crystal."], "in_general": "The harmonic frequencies at the zone centre of the primitive cell are calculated in the ground state's own method and magnetic order, for a metal or an insulator. They leave out the longitudinal shift, anharmonicity and the rest of the zone, so they can't show that a crystal is stable. Against 15 or more crystals' measurements, r²SCAN's and HSE06's highest frequency was typically 2 or 3% off, more if soft. Our DFT code gives the force constants, or VASP the forces on displaced atoms, from which our own scripts take them. The scripts impose the crystal's symmetry and the acoustic sum rule, and find the modes."}, "notes": ["VASP calculated the vibrations at Γ from displacements in MS2, for the relaxed crystal."], "structure": {"origin_choice": 2, "cell": {"a": 3.781, "c": 9.583}, "sites": [["Ti", "4a", 0, 0.75, 0.125], ["O", "8e", 0, 0.25, 0.0821]], "relaxed_in": "MS2", "starting_structure": "a measured one from the Crystallography Open Database"}, "values": {"lowest_optical_vibration_at_Γ_in_cm⁻¹": 140, "highest_vibration_at_Γ_without_the_longitudinal_shift_in_cm⁻¹": 633}, "notes_on_the_results": {"notes": ["Optical vibrations at Γ in cm⁻¹, each with the element that has the largest share of its kinetic energy: 140 (×2, 100% Ti), 179 (×2, 100% O), 240 (×2, 62% O), 342 (60% O), 384 (99% Ti), 425 (×2, 98% O), 502 (99% O), 520 (100% O), 545 (100% O), 633 (×2, 100% O). In a polar crystal these are the transverse frequencies.", "Each element's frequency in cm⁻¹, if one of its atoms moved in every primitive cell, all in step, with the other atoms held, as a root mean square over sites and directions: Ti 219 and O 426. That leaves out the forces between an atom and its own copies, the nearest 3.8 Å away, so an atom that moved alone could be far faster. The root mean square of all the frequencies at Γ, with the three acoustic ones as zero, is 370 cm⁻¹."]}, "run_times": {"this_calculation": ["VASP, MS2 forces in one displaced cell for Γ phonons, 5 runs (6 atoms, 200 k-points): 36 to 60 s each on 16 vCPUs (AMD EPYC), summing to 3.6 min."]}}